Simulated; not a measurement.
{"formula": "Cu2HgSnTe3S", "space_group": "Cm", "property": "Seebeck coefficient against doping and temperature", "of": {"carriers": "holes"}, "method": {"name": "Boltzmann equation at a constant relaxation time, on HSE06's bands with spin–orbit coupling, as our own script fitted them to its levels and r²SCAN's", "program": "The DFT code and BoltzTraP2 26.3.1", "known_error": "In our tests on five undoped semimetals at 300 K, it had the wrong sign in two, and missed the measured coefficients by 8 to 79 μV/K, while it gave another, Fe₂VAl, a false gap of about 1 eV. In later tests with the DFT code on ScAs and WSi₂, whose bands overlap by over 1 eV, it had the right signs, and missed their small coefficients by up to 7 μV/K. Our only test on a doped crystal whose bands overlap by over 0.1 eV in r²SCAN was Cu₃SbSe₄, which is really a semiconductor, and there it missed measured coefficients by up to 370 μV/K."}, "notes": ["BoltzTraP2 interpolated the bands from 399 k-points that symmetry leaves distinct, and misses further points near the edges by about 2 meV.", "The undoped values hang on the gap, and the coefficient above all on the assumption that electrons and holes have the same relaxation time. At 300 K they hold only for a perfect crystal, since a real one's defects can outnumber so few carriers.", "Each mass is that of one parabolic band with as many holes and the same conductivity or Seebeck coefficient. Those are of the holes alone, and count the undoped crystal's own among them.", "The values without an axis are for grains of all orientations side by side. In so low a symmetry the axes are the conductivity's principal ones, which are found anew at each doping and temperature.", "While one sign of carrier conducts, the coefficient depends on how the relaxation time changes with energy, and not on its length. The second set of values has scattering in proportion to the density of states, which in doped crystals missed measurements by more, nearly always falling short, and sometimes had the wrong sign.", "Doping only moves the Fermi level in the static crystal's bands, which is crude at 10²¹ per cm³. Phonon drag and polarons are left out, and whether the crystal can be so doped or so heated isn't calculated.", "The remaining notes are on the crystal's structure and ground state.", "r²SCAN+rVV10 puts Cu's and Ag's filled d levels too high, so such a compound's gap is typically 0.6 to 1.1 eV too narrow, and can close."], "caution": "Some of these results are doubtful; see the notes after them.", "values": {"net_doping_per_cm3": [1e+18, 1e+19, 1e+20, 1e+21], "seebeck_coefficient_microvolt_per_K": {"300 K": [378, 202, 95, 39], "600 K": [5, 305, 176, 76], "900 K": [-91, 120, 234, 108]}, "seebeck_coefficient_with_scattering_by_density_of_states_microvolt_per_K": {"300 K": [281, 112, 34, 7], "600 K": [-219, 126, 82, 21], "900 K": [-192, -150, 99, 36]}, "seebeck_coefficient_by_axis_microvolt_per_K": {"best conducting": {"300 K": [366, 190, 86, 35], "600 K": [72, 298, 165, 70], "900 K": [-75, 157, 223, 100]}, "second": {"300 K": [379, 200, 105, 41], "600 K": [-35, 318, 184, 78], "900 K": [-86, 96, 239, 109]}, "third": {"300 K": [409, 234, 101, 44], "600 K": [-50, 304, 187, 84], "900 K": [-118, 91, 247, 116]}}, "conductivity_over_relaxation_time_1e18_per_ohm_m_s": {"300 K": [0.069, 0.63, 4.6, 41], "600 K": [0.18, 0.52, 4.4, 40], "900 K": [0.9, 0.86, 4.3, 38]}, "conductivity_over_relaxation_time_by_axis_1e18_per_ohm_m_s": {"best conducting": {"300 K": [0.11, 1.0, 6.4, 50], "600 K": [0.22, 0.75, 6.0, 48], "900 K": [1.0, 1.1, 5.7, 46]}, "second": {"300 K": [0.05, 0.46, 4.0, 36], "600 K": [0.17, 0.42, 3.9, 36], "900 K": [0.85, 0.8, 3.8, 34]}, "third": {"300 K": [0.042, 0.42, 3.2, 35], "600 K": [0.16, 0.39, 3.3, 35], "900 K": [0.81, 0.72, 3.4, 34]}}, "undoped_seebeck_coefficient_microvolt_per_K": {"300 K": -186, "600 K": -142, "900 K": -113}, "undoped_seebeck_coefficient_with_scattering_by_density_of_states_microvolt_per_K": {"300 K": -382, "600 K": -248, "900 K": -192}, "undoped_seebeck_coefficient_by_axis_microvolt_per_K": {"best conducting": {"300 K": -61, "600 K": -107, "900 K": -102}, "second": {"300 K": -263, "600 K": -146, "900 K": -103}, "third": {"300 K": -279, "600 K": -182, "900 K": -138}}, "undoped_conductivity_over_relaxation_time_1e18_per_ohm_m_s": {"300 K": 0.0057, "600 K": 0.21, "900 K": 0.93}, "undoped_conductivity_over_relaxation_time_by_axis_1e18_per_ohm_m_s": {"best conducting": {"300 K": 0.0069, "600 K": 0.24, "900 K": 1.1}, "second": {"300 K": 0.0051, "600 K": 0.19, "900 K": 0.88}, "third": {"300 K": 0.005, "600 K": 0.19, "900 K": 0.84}}, "undoped_carriers_of_each_sign_per_cm3": {"300 K": 2.5e+16, "600 K": 1.1e+18, "900 K": 5.3e+18}, "fermi_level_below_the_valence_band_top_eV": {"300 K": [-0.05, 0.02, 0.13, 0.4], "600 K": [-0.14, -0.04, 0.1, 0.39], "900 K": [-0.18, -0.12, 0.06, 0.36]}, "conductivity_mass_in_electron_masses": {"300 K": [0.41, 0.45, 0.62, 0.69], "600 K": [0.55, 0.56, 0.64, 0.71], "900 K": [0.63, 0.63, 0.66, 0.74]}, "seebeck_mass_in_electron_masses": {"300 K": [0.41, 0.45, 0.73, 1.3], "600 K": [0.64, 0.66, 0.84, 1.3], "900 K": [0.86, 0.87, 0.97, 1.3]}, "highest_power_factor_over_relaxation_time_1e10_W_per_m_K2_s": {"300 K": 6.3, "600 K": 23, "900 K": 44}, "doping_at_that_power_factor_per_cm3": {"300 K": 1e+21, "600 K": 1e+21, "900 K": 1e+21}, "seebeck_coefficient_at_that_power_factor_microvolt_per_K": {"300 K": 39, "600 K": 76, "900 K": 108}, "with_a_coefficient_of_at_least_100_microvolt_per_K": {"highest_power_factor_over_relaxation_time_1e10_W_per_m_K2_s": {"300 K": 3.9, "600 K": 21}, "doping_at_that_power_factor_per_cm3": {"300 K": 8e+19, "600 K": 5e+20}, "seebeck_coefficient_at_that_power_factor_microvolt_per_K": {"300 K": 101, "600 K": 101}}, "gap_of_these_bands_eV": 0.25}, "structure": {"cell": {"a": 8.547, "b": 8.579, "c": 7.306, "beta": 125.2}, "sites": [["Cu", "4b", 0, 0.2237, 0], ["Hg", "2a", 0.4779, 0, 0.4662], ["Sn", "2a", 0.0054, 0, 0.4664], ["Te", "2a", 0.6053, 0, 0.1852], ["Te", "4b", 0.1349, 0.2475, 0.765], ["S", "2a", 0.1013, 0, 0.203]], "relaxed_in": "r²SCAN+rVV10", "starting_structure": "a calculated one from the Open Quantum Materials Database"}, "ground_state": {"method": "r²SCAN+rVV10", "program": "dft", "energy_above_hull_meV_per_atom": 35, "magnetic_order": "none"}, "notes_on_the_results": {"notes": ["The bands are r²SCAN's, corrected by a fit to HSE06's own levels at 50 k-points. Near the edges the fit misses a point that is left out of it by about 13 meV, on average.", "The bands have a gap of 0.25 eV, against an overlap of 0.22 eV in r²SCAN with spin–orbit coupling. HSE06 was made self-consistent on a thin k-mesh, which can widen a narrow gap by about 0.05 eV.", "Within 0.3 eV of their top, the valence bands have maxima at a point near k = (0.01, 0.04, −0.02) (one valley, with one spin). Here k is in the reciprocal axes of the conventional cell. Near the valence band's top the fit misses one of HSE06's own levels by 30 meV, so a valley there may be only the fit's, and the holes' masses and coefficients may be well off. Valleys with a barrier of under 15 meV between them count as one. Where the coupling parts the spins, a valley that is named for a point may lie beside it.", "If the real crystal has a gap, even HSE06 may leave it too narrow or closed, since the structure was relaxed without one, which can move the bonds that set it.", "The undoped crystal's own electrons and holes change the coefficient by 10 μV/K or more up to 10¹⁹ per cm³ at 600 K and up to 10¹⁹ at 900 K, and the second set's often at heavier doping and lower temperature too. Those values, of which some even have their sign reversed, hang on the gap, and on giving electrons and holes the same relaxation time.", "The highest power factor is sought among the dopings of 10¹⁷ to 10²¹ per cm³ that give the coefficient the carriers' own sign, and leave the Fermi level within 0.5 eV of the gap. At 300, 600 and 900 K it is still rising at one of those limits. At 300 and 600 K its coefficient is under 100 μV/K in size, so the carriers' own conduction of heat would leave a poor thermoelectric."]}, "run_times": {"this_property": ["r²SCAN single point (8 atoms, 45 k-points): 17 s on 4 vCPUs (Intel Xeon Platinum 8488C).", "r²SCAN single point (8 atoms, 448 k-points): 16 s on 16 vCPUs (AMD EPYC).", "r²SCAN single point with band energies (8 atoms, 200 k-points, bands at 305 k-points): 33 s on 16 vCPUs (AMD EPYC).", "r²SCAN single point with band energies, 2 runs (8 atoms, 200 k-points): 30 s (bands at 15 k-points) and 31 s (bands at 14 k-points) on 4 vCPUs (AMD EPYC).", "r²SCAN+SOC single point with band energies, 11 runs (8 atoms, 245 k-points): from 37 s (bands at 8 k-points) to 81 s (bands at 87 k-points) on 16 vCPUs (AMD EPYC), summing to 12 min.", "Gaussian-process model of a hybrid's correction to the bands, 4 runs: 2 to 3 s each on 4 vCPUs (AMD EPYC), summing to 9 s.", "HSE06+SOC single point with band energies, 3 runs (8 atoms, 16 k-points, light settings): from 3.6 min (bands at 12 k-points) to 4.2 min (bands at 18 k-points) on 16 vCPUs (AMD EPYC), summing to 12 min.", "BoltzTraP2, band interpolation and Boltzmann transport (8 atoms, 8 bands, 399 irreducible k-points): 20 s on 4 vCPUs (AMD EPYC).", "BoltzTraP2, band interpolation and search for valleys (8 atoms, 8 bands, 399 irreducible k-points): 18 s on 4 vCPUs (AMD EPYC).", "Together these used 6.6 vCPU-hours."]}}